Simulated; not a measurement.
{"formula": "Sr3Ga3TaSi2O14", "space_group": "P321", "property": "surface energy and band edges", "of": {"face": "(1 0 -1 1)", "terminations": ["Ga, with SrO at 0.26 Å beneath it as cut", "SrO, with O at 0.33 Å beneath it as cut"]}, "method": {"name": "r²SCAN on a slab", "program": "dft"}, "notes": ["The cut breaks 10.9 Sr–O (2.55 to 2.92 Å) and 5.5 Ga–O (1.83 to 1.86 Å) bonds per nm², for the two new faces together.", "The slab's two sides differ, so its energy and stress are their means, and any pair of numbers is in the order of the terminations.", "The slab is bare and stoichiometric. A learned potential (PET-OMat) chose its cut.", "The values leave out spin–orbit coupling.", "The remaining notes are on the crystal's structure and ground state.", "In a wide-gap oxide of Ti, V, Nb, Ta, Mo or W, the gap in r²SCAN is typically 0 to 15% below the measured edge of absorption, by our tests."], "caution": "Some of these results are doubtful; see the notes after them.", "values": {"mean_surface_energy_J_per_m2": null, "ionisation_energy_eV": null, "electron_affinity_eV": null}, "structure": {"cell": {"a": 8.306, "c": 5.079}, "sites": [["Sr", "3e", 0.4282, 0, 0], ["Ga", "3f", 0.7457, 0, 0.5], ["Ta", "1a", 0, 0, 0], ["Si", "2d", "1/3", "2/3", 0.5357], ["O", "2d", "1/3", "2/3", 0.2214], ["O", "6g", 0.0949, 0.2218, 0.2311], ["O", "6g", 0.167, 0.6927, 0.6692]], "relaxed_in": "r²SCAN", "starting_structure": "a measured one from the Crystallography Open Database", "slab": {"atoms": 115, "thickness_A": 20.7, "surface_cell": {"a": 8.31, "b": 9.74, "gamma": 64.8}}}, "ground_state": {"method": "r²SCAN", "program": "dft", "energy_above_hull_meV_per_atom": 0, "magnetic_order": "none"}, "notes_on_the_results": {"notes": ["As cut, the slab has an electric field inside, from a polar cut or from charge that passes between its sides, and it wasn't relaxed. Another termination of this face needn't have one. Such a field tilts a slab's levels, and makes its energy depend on its thickness. So its figures are unreliable, and none is given as a value."], "on_the_method": {"known_error": "None applies, since it gives no value."}}, "run_times": {"this_property": ["The learned potential PET-OMat, first guess at the structure, which DFT may not use (23 atoms): 11 s on 4 vCPUs (AMD EPYC).", "The learned potential PET-OMat, screening and relaxations of candidate slabs, 4 runs (at most 128 atoms): from 1.7 min (1 face) to 14 min (12 faces) on 16 vCPUs, summing to 20 min.", "r²SCAN relaxation in a fixed cell (46 atoms, 8 k-points, cell with vacuum, 7 steps): 24 s on 16 vCPUs (AMD EPYC).", "r²SCAN single point, 3 runs: from 34 s (23 atoms, 48 k-points) to 3.9 min (23 atoms, 704 k-points) on 4 vCPUs (Intel Xeon 6975P-C), summing to 5.7 min.", "r²SCAN relaxation in a fixed cell, 7 runs (cell with vacuum): from 26 s (69 atoms, 4 k-points, 7 steps) to 10 min (115 atoms, 20 k-points, 6 steps) on 16 vCPUs, summing to 21 min.", "r²SCAN single point, 19 runs: from 22 s (69 atoms, 9 k-points, cell with vacuum) to 12 min (115 atoms, 42 k-points, cell with vacuum) on 16 vCPUs, summing to 86 min.", "r²SCAN single point, 4 runs: from 10 s (23 atoms, 48 k-points) to 48 s (23 atoms, 54 k-points) on 4 vCPUs, summing to 1.7 min.", "r²SCAN single point with band energies, 2 runs (cell with vacuum): 68 s (69 atoms, 12 k-points, bands at 22 k-points) and 13 min (115 atoms, 42 k-points, bands at 17 k-points) on 16 vCPUs (Intel Xeon).", "r²SCAN single point with band energies (23 atoms, 36 k-points, bands at 1 k-point): 25 s on 4 vCPUs (Intel Xeon).", "HSE06 single point with band energies (23 atoms, 36 k-points, bands at 4 k-points): 82 s on 16 vCPUs (Intel Xeon).", "HSE06 single point, 3 runs (cell with vacuum): from 2.0 min (46 atoms, 6 k-points) to 8.3 min (69 atoms, 8 k-points) on 16 vCPUs (Intel Xeon), summing to 17 min.", "Together these used 43 vCPU-hours.", "These runs were for 6 cuts of its faces together."]}}